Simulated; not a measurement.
{"formula": "CaLa2Ga3", "space_group": "P4/mmm", "property": "orbital make-up of the electronic states", "method": {"name": "r²SCAN, with Löwdin's projections of the states", "program": "our DFT code", "known_error": "In our tests on 61 crystals, our DFT code and VASP agreed within 0.05 eV on a centre and 1 point on a share nine times in ten, but another choice of orbitals often changes a share by 10 to 60% of itself, and typically moves a centre by 0.1 eV, or by 0.3 for an early metal's d and 0.7 for a metal's p."}, "notes": ["Our DFT code projects the states on free atoms' orbitals, made orthogonal by Löwdin's method, and our own script averages over energy, so counts and shares are approximate.", "A shell's centre is the mean energy of the middle 80% of its filled states, over all its element's atoms, and its marks are the means around their 10% and 90% points. Its count includes its share of the bonds, so a formally empty shell has one too.", "Energies are from the Fermi level, and states are counted down to −12 eV, or −17 for La 5d, Ga 4s and Ga 4p. A shell may have gaps between its marks, so its centre is a mean and needn't be a level. Weight in a distant band can pull a mark far out, and the centre too.", "Densities of states are of both spins, and are converged to about 5%, except beside narrow peaks and in dips. Those at the Fermi level are averaged over about 0.1 eV, so beside a steep edge they take in its tail.", "The rest of the states lies in shells that aren't named, such as most elements' outer s, or in no orbital, as between the atoms. Most metals' empty p shells aren't projected on, so their neighbours' counts and shares take in part of that weight.", "The empty d shell of Ca is projected on for the shares, and not for the counts.", "The d shells of Ca and La are wide enough to take in part of the neighbours' states, so their weight in the filled states and at the Fermi level can be too high.", "The f shell of La is empty in the free atom, so its count is mixed in from other states, and its weight in the filled states and at the Fermi level depends much on the projection."], "structure": {"cell": {"a": 3.692, "c": 11.455}, "sites": [["Ca", "1a", 0, 0, 0], ["La", "2g", 0, 0, 0.3264], ["Ga", "1d", 0.5, 0.5, 0.5], ["Ga", "2h", 0.5, 0.5, 0.153]], "relaxed_in": "r²SCAN", "starting_structure": "a calculated one from the Alexandria database"}, "values": {"filled_shells": {"La 5d": {"electrons_per_atom": 2.2, "centre_eV": -1.96, "lower_mark_eV": -5.9, "upper_mark_eV": -0.2}, "La 4f": {"electrons_per_atom": 0.2, "centre_eV": -1.01, "lower_mark_eV": -3.6, "upper_mark_eV": -0.2}, "Ga 4s": {"electrons_per_atom": 1.3, "centre_eV": -5.87, "lower_mark_eV": -6.8, "upper_mark_eV": -3.8}, "Ga 4p": {"electrons_per_atom": 2.2, "centre_eV": -1.44, "lower_mark_eV": -3.6, "upper_mark_eV": -0.4}}, "states_at_the_fermi_level_per_eV_per_atom": 0.78, "mean_states_per_eV_per_atom_in_ranges_from_the_fermi_level": {"−1.5 to 0 eV": 0.71, "−0.3 to 0 eV": 0.63, "0 to 0.3 eV": 0.62, "0 to 1.5 eV": 0.83}, "shares_at_the_fermi_level_percent": {"La 5d": 50, "Ga 4p": 29, "Ca 3d": 10, "La 4f": 5, "Ga 4s": 2, "the rest": 3}, "states_at_the_fermi_level_per_eV_per_atom_of_its_element": {"Ca 3d": 0.49, "La 5d": 1.16, "La 4f": 0.11, "Ga 4s": 0.038, "Ga 4p": 0.46}}, "ground_state": {"method": "r²SCAN", "program": "our DFT code", "energy_above_hull_meV_per_atom": 103, "magnetic_order": "none"}, "notes_on_the_results": {"notes": ["Within 1.5 eV of the Fermi level the density of states, per eV and atom and averaged over about 0.1 eV, is highest (1.51) at +1.40 eV. Within 1.5 eV of the Fermi level it is lowest (0.45) at +0.35 eV."]}, "run_times": {"this_property": ["Our DFT code, r²SCAN single point with density of states, 2 runs (6 atoms, 300 k-points, 1,944-point k-mesh for the density of states): 42 to 46 s each on 4 vCPUs (AMD EPYC).", "Of these, the runs added for the analysis of the shells (methods run: r²SCAN) used 3.1 vCPU-minutes.", "Of these, the runs added for the analysis of the Fermi level (methods run: r²SCAN) used 2.8 vCPU-minutes.", "A calculation may also rest on runs that weren't added for it."]}}